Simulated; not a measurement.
{"formula": "ZrRhSi3", "space_group": "Cmmm", "property": "plasma frequency and Fermi velocity", "method": {"name": "r²SCAN", "program": "The DFT code and BoltzTraP2 26.3.1", "known_error": "In our tests on 28 metals, its plasma frequencies missed the measured ones by 13% in the median and were mostly too high, most of all in the magnets Fe and FeSn, at 1.7 and 2.6 times the measured."}, "notes": ["BoltzTraP2 interpolated the bands from 1551 irreducible k-points. The sums over the Fermi surface are at 300 K, without spin–orbit coupling. The plasma frequency is Drude's, unscreened. All electrons are taken to have one mean free path λ, which isn't calculated. Correlations that make electrons heavier are left out."], "values": {"plasma_frequency_eV": 3.8, "rms_fermi_velocity_1e5_m_per_s": 5.43, "resistivity_times_mean_free_path_1e-16_ohm_m2": 19.8, "lowest_plasma_frequency_eV": 2.4, "highest_plasma_frequency_eV": 4.64, "resistivity_times_mean_free_path_along_best_axis_1e-16_ohm_m2": 13.4, "resistivity_times_mean_free_path_along_worst_axis_1e-16_ohm_m2": 44.4}, "structure": {"cell": {"a": 3.96, "b": 21.215, "c": 3.877}, "sites": [["Zr", "4i", 0, 0.1768, 0], ["Rh", "4j", 0, 0.3866, 0.5], ["Si", "4i", 0, 0.445, 0], ["Si", "4j", 0, 0.0554, 0.5], ["Si", "4j", 0, 0.2795, 0.5]], "relaxed_in": "r²SCAN", "starting_structure": "a calculated one from the Alexandria database"}, "ground_state": {"method": "r²SCAN", "program": "dft", "energy_above_hull_meV_per_atom": 45, "magnetic_order": "none"}, "notes_on_the_results": {"notes": ["The plasma frequency is 4.64 eV along c, 3.98 along a and 2.40 along b, with a root mean square of 3.80. On their own k-mesh, these sums have 0.30 states per eV and atom at the Fermi level.", "The resistivity times λ is 13.4 × 10⁻¹⁶ Ω m² along c, 18.4 along a and 44.4 along b, with a harmonic mean of 19.8."]}, "run_times": {"this_property": ["r²SCAN single point with band energies, 7 runs (10 atoms, 288 k-points): from 7 s (bands at 258 k-points) to 50 s (bands at 1,551 k-points) on 16 vCPUs, summing to 2.7 min.", "BoltzTraP2, band interpolation and Boltzmann transport, 4 runs (10 atoms, 4 bands): from 3 s (96 irreducible k-points) to 12 s (1,551 irreducible k-points) on 4 vCPUs (Intel Xeon), summing to 22 s.", "Together these used 44 vCPU-minutes."]}}